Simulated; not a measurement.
{"formula": "MgTiO3", "space_group": "R-3", "property": "relaxed structure and ground state", "method": {"name": "PBE+D3", "program": "dft", "in_general": "The crystal is relaxed with density functional theory in a plane-wave PAW code, using PBE+D3, with spin. That is PBE, a GGA functional, with the D3(BJ) correction for dispersion forces. DFT starts from a learned potential's guess (PET-MAD or PET-OMat) where that lies near the starting structure, and from the starting structure too where the guess goes far. A few collinear magnetic orders are tried wherever a moment survives, and the relaxation keeps the starting symmetry unless such an order lowers it. All this is at 0 K, for perfectly ordered crystals, without zero-point energy, spin–orbit coupling or a Hubbard U."}, "structure": {"cell": {"a": 5.062, "c": 13.88}, "sites": [["Mg", "6c", 0, 0, 0.1451], ["Ti", "6c", 0, 0, 0.3565], ["O", "18f", 0.0176, 0.3713, 0.9198]], "relaxed_in": "PBE+D3", "starting_structure": "a measured one from the Crystallography Open Database", "before_relaxation": {"space_group": "R-3", "cell": {"a": 5.054, "c": 13.898}, "sites": [["Mg", "6c", 0, 0, 0.1444], ["Ti", "6c", 0, 0, 0.355], ["O", "18f", 0.0174, 0.3726, 0.9203]]}}, "values": {"volume_Å3_per_atom": 10.27, "density_g_per_cm3": 3.89, "formation_energy_eV_per_atom": -3.018, "band_gap_eV": 3.62, "least_direct_gap_eV": 3.64, "magnetic_order": "none"}, "measured": ["Measured at an unlisted temperature: a = 5.054 Å and c = 13.898 Å (Yamanaka, American Mineralogist, 2005; COD 9003758). The relaxed volume is 0.2% larger. In the measured cell, the relaxed fractional coordinates put every atom within 0.03 Å of its measured place."], "notes_on_the_results": {"notes": ["Relaxed MgTiO₃: space group R-3, 10 atoms in the primitive cell, 10.27 Å³ per atom, 3.89 g/cm³", "Neighbours: Mg has 6 O (3 at 2.05 and 3 at 2.16 Å) [MgO₆ octahedron, angles 77 to 102°]. Ti has 6 O (3 at 1.87 and 3 at 2.11 Å) [TiO₆ octahedron, uneven bonds, angles 79 to 103°]. O has 2 Ti at 1.87 and 2.11 Å and 2 Mg at 2.05 and 2.16 Å. The shortest Mg–Ti distance is 2.93 Å, Mg–Mg 2.98 Å and Ti–Ti 2.99 Å.", "Formation energy: −3.018 eV per atom, from hcp Mg (space group P6_3/mmc), ω-Ti (space group P6/mmm; PBE+D3 puts this form 15 meV per atom lower than hcp Ti) and O₂ molecules.", "Magnetism: no moments survive from a start with parallel spins.", "Band gap (PBE+D3): 3.62 eV, indirect, from a point near k = (0.43, −0.41, 0.33) to a point near k = (0.17, 0.34, 0.44). At their nearest, the two edges' k-points lie 0.24 Å⁻¹ apart. The least direct gap is 3.64 eV, at a point near k = (0.45, −0.44, 0.26). Here k is in the reciprocal axes of the conventional cell."]}, "run_times": {"this_calculation": ["PBE+D3 single point, 2 runs (10 atoms): 3 s (432 k-points) and 13 s (98 k-points, spin-polarised) on 4 vCPUs (Intel Xeon).", "PBE+D3 relaxation (10 atoms, 98 k-points, 6 steps): 22 s on 4 vCPUs (Intel Xeon).", "PBE+D3 single point with band energies, 3 runs (10 atoms, 98 k-points): from 3 s (bands at 52 k-points) to 6 s (bands at 92 k-points) on 4 vCPUs (Intel Xeon), summing to 12 s.", "s-dftd3, D3 dispersion energies at several volumes (10 atoms): 1 s on 4 vCPUs (AMD EPYC).", "Together these used 3.4 vCPU-minutes."]}}